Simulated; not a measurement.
{"formula": "BaY2MgO5", "space_group": "Immm", "property": "elastic stiffness", "method": {"name": "r²SCAN, from the stresses under strains of about 1% with the atoms relaxed, at 0 K", "program": "dft", "known_error": "In our tests of r²SCAN on semiconductors and insulators without moments, the bulk modulus was typically 6% from the measured one (167 crystals), and the shear modulus 4%, mostly too high (57)."}, "notes": ["The constants are the independent ones, in Voigt's notation, with x along a and y in the plane of a and b.", "The first three moduli are a polycrystal's, as Hill's means of Reuss's and Voigt's bounds, and they give the sound speeds and the Debye temperature. The hydrostatic bulk modulus is a single crystal's, in the limit of zero pressure. The minimum conductivity is Cahill's estimate of what vibrations alone would carry in the same solid fully disordered, at high temperature, and isn't the crystal's.", "An elastically stable crystal can still have unstable vibrations.", "The remaining notes are on the crystal's structure and ground state.", "The gap in r²SCAN is typically 20 to 30% too narrow, by our tests."], "values": {"bulk_modulus_GPa": 137, "shear_modulus_GPa": 81.0, "young_modulus_GPa": 203, "poisson_ratio": 0.25, "elastically_stable": true, "elastic_constants_GPa": {"C11": 270, "C12": 45.8, "C13": 106, "C22": 289, "C23": 63.4, "C33": 247, "C44": 60.9, "C55": 121, "C66": 51.2}, "density_g_per_cm3": 5.63, "hydrostatic_bulk_modulus_GPa": 137, "bulk_modulus_bounds_GPa": [137, 137], "shear_modulus_bounds_GPa": [76.0, 86.0], "universal_anisotropy_index": 0.66, "bulk_over_shear_modulus": 1.7, "young_moduli_along_x_y_z_GPa": [223, 271, 198], "linear_compressibilities_along_x_y_z_per_TPa": [2.32, 2.57, 2.39], "longitudinal_sound_speed_km_per_s": 6.6, "transverse_sound_speed_km_per_s": 3.79, "mean_sound_speed_km_per_s": 4.21, "debye_temperature_K": 524, "minimum_lattice_thermal_conductivity_W_per_m_K": 1.4}, "structure": {"cell": {"a": 3.769, "b": 5.78, "c": 11.361}, "sites": [["Ba", "2a", 0, 0, 0], ["Y", "4j", 0.5, 0, 0.2953], ["Mg", "2c", 0.5, 0.5, 0], ["O", "2d", 0.5, 0, 0.5], ["O", "8l", 0, 0.2398, 0.3514]], "relaxed_in": "r²SCAN", "starting_structure": "a calculated one, made by putting other elements into a structure from the Materials Project or the Crystallography Open Database and relaxing it with the learned potential PET-OMat"}, "ground_state": {"method": "r²SCAN", "program": "dft", "energy_above_hull_meV_per_atom": 21, "magnetic_order": "none"}, "run_times": {"this_property": ["r²SCAN relaxation in a fixed cell for the elastic constants, 6 runs (9 atoms, 135 k-points, 4 steps): 8 to 9 s each on 16 vCPUs (AMD EPYC), summing to 52 s."]}}